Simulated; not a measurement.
{"formula": "CsTlUBr6", "space_group": "P-31c", "property": "magnetic ground state among collinear orders", "method": {"name": "r²SCAN+U (U = 1 eV on uranium)", "program": "dft", "known_error": "On oxides and halides of Ce and uranium we have tested it on only two measured magnets, which are too few to give its error."}, "notes": ["The moments are spins alone, and a site's is that within a sphere whose radius is about 0.4 of its atom's shortest bond.", "The values with spin–orbit coupling rest on a further run, with no atom moved and the spins started along c. All the others leave it out. A small change in an actinide's spin doesn't show that the coupling matters little.", "The moments on uranium are the spins alone, without the orbital moment, which opposes the spin and is usually as large or larger. The real moments on uranium, and their order, may be quite different, or they may vanish.", "This is the lowest state found from seven collinear starts.", "In our tests on UO₂, CeO₂ and CeF₃, the gap in r²SCAN+U was about 1 to 3 eV too narrow (against the measured gaps in Chen and Kaltsoyannis, J. Phys. Chem. C 126, 11426, 2022; Lukens et al., Chemical Science, 2023; and Itoh et al., Journal of Luminescence, 2009).", "With spin–orbit coupling a gap in r²SCAN+U is usually too narrow, so it needn't be nearer the real one than the gap without."], "caution": "Some of these results are doubtful; see the notes after them.", "structure": {"cell": {"a": 8.172, "c": 14.383}, "sites": [["Cs", "2b", 0, 0, 0], ["Tl", "2c", "1/3", "2/3", 0.25], ["U", "2d", "2/3", "1/3", 0.25], ["Br", "12i", 0.0477, 0.3973, 0.6364]], "relaxed_in": "r²SCAN+U (U = 1 eV on uranium)", "starting_structure": "a calculated one from the Alexandria database"}, "values": {"magnetic_order": "ferromagnetic", "kind_of_order_is_decided_in_this_method": false, "net_moment_μB_per_formula_unit": 2.0, "magnetisation_T": 0.056, "site_moments_μB": {"U": 1.97}, "with_spin_orbit": {"sizes_of_spin_moments_μB": {"U": 1.85}, "net_spin_moment_μB_per_formula_unit": 1.9}, "without_it_on_the_same_k_points": {"sizes_of_spin_moments_μB": {"U": 1.97}, "net_spin_moment_μB_per_formula_unit": 2.0}}, "ground_state": {"method": "r²SCAN+U", "program": "dft", "energy_above_hull_meV_per_atom": 40}, "notes_on_the_results": {"notes": ["The magnetic order is undecided, since the lowest states are too close to rank with confidence. One of them has opposed spins and no net moment, and the values are for another. The spins lie 8.2 Å or more apart and hardly couple, so they would be paramagnetic at all but the lowest temperatures.", "The electrons with a U may settle in several states, and this is the lowest that a search found in this cell."]}}